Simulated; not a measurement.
{"step": "SiF2CH3* → SiFCH3* + F*", "face": "NiSi(111)", "about": "Part of a network of reactions for the thermal atomic layer deposition of NiSi on itself. The slab was cut from the crystal at rev-vdW-DF2's lattice (a = 5.156, b = 3.364, c = 5.600 Å), and is 8.2 Å thick, with its lowest 57% of atoms held and Ni and Si outermost. In rev-vdW-DF2 it had the lowest surface energy, by only 1 to 3%, of 39 endings of 9 low-index faces that aren't polar, each in its smallest cell, at chemical potentials midway between those of the film's equilibria with its two neighbouring solids. In rev-vdW-DF2's tests of this slab with Cl, CO and an adatom, a finer k-mesh than the energies' moved an energy of adsorption by up to 0.01 eV (0.8%), a wider cell (where the site was the same) by 0.009 eV (0.7%), and more held layers by 0.03 eV (2.3%), where the percentages are of those energies' mean size.", "method": "Plane-wave PAW DFT in our DFT code. rev-vdW-DF2 made the structures and vibrations, from starts that learned potentials proposed, and r²SCAN+rVV10, optB88-vdW and RPBE are single points on those structures. optB88-vdW is close kin to rev-vdW-DF2, so their agreement shows little, and RPBE has no dispersion, so it binds large fragments too weakly. A star marks what is adsorbed. Each fragment is alone in its cell on a clean face, where a film that grows is crowded and rough. Energies are electronic, with no zero-point energy unless they say so. The slab is Ni42Si48, with its lowest 51 atoms held, in a cell of 1.16 nm² by 25 Å, with a dipole correction. Its k-mesh is 2×2 shifted for structures and 3×3 shifted for energies, which are extrapolated from a Gaussian smearing of 0.2 eV. Each energy had a search for lower electronic states. rev-vdW-DF2's also tested for a magnet, and the other methods have spin only where it found one. Wavenumbers are with the slab held still, so by the reduced mass the stretch of a bond to one of its atoms is too low, by up to about half where that atom is much the lighter. Reactants and products are each at their lowest found, and apart, from runs that aren't among those timed here. Atoms count as bonded within 1.22 times the sum of their covalent radii plus 0.1 Å, and hollows of different stacking aren't told apart.", "search": "The learned potential PET-MAD began 18 scans and 40 guesses with the bonds half made, and refined the lowest, which it also tried at 24 other places. Another learned potential climbed from 32 copies of the lowest tops. DFT tried 2 of the lowest paths, and a lower one may exist. Moves between sites and conformers are taken to be faster than the step. One calculator jumped between all these structures, which is the likely cause of any warning on its trajectory's energy.", "known_errors": ["Against 15 barriers of small molecules on Ru, Rh, Ir and NiAl, derived from measurements (three are those of functionals that match molecular beams, one of them RPBE), the mean absolute error was 0.41 eV (46% of the mean size) in rev-vdW-DF2, 0.50 (55%) in r²SCAN+rVV10, 0.35 (39%) in optB88-vdW and 0.16 (18%) in RPBE. On average rev-vdW-DF2 put the 7 from the gas 0.56 eV (77%) too low, the 5 splittings on the surface 0.29 eV (31%) too low and the 3 recombinations 0.28 eV (22%) too high. In rev-vdW-DF2, 29 differences between them of over 0.2 eV (0.87 on average) were 58% off, and 86% had the right sign. So rev-vdW-DF2 missed our pass mark (0.2 eV and 25%, with differences under 50% off and 85% right in sign). RPBE met it. Trends between faces are barely tested. No measured case had a halogen, a precursor or a large ligand, or was on Mo or a silicide.", "A random 162 steps were searched again on PET-MAD alone, about three times as hard and from another seed. In rev-vdW-DF2 its top was over 0.1 eV lower (about 14% of a typical barrier) in 24, and that much higher in 11. Only 10 of the lower ones were converged saddles that lead to the products, and those were at most 0.5 eV lower.", "As a test of the program alone, VASP made r²SCAN+rVV10 single points on the same structures for 1099 steps of smaller fragments without spin. Its barriers differed from our DFT code's by a mean 0.004 eV (0.6% of their mean size), and by at most 0.03."], "outcome": "The top is a saddle that was converged on DFT's forces, with a negative curvature along its mode. DFT relaxations from its two sides gave the structures before and after it. Those could stop at 0.05 eV/Å, so either may be a shelf and no true minimum.", "top_above_the_reactants_eV": {"r²SCAN+rVV10": 0.6, "optB88-vdW": 0.69, "RPBE": 0.84}, "reaction_energy_eV": {"rev-vdW-DF2": -0.3, "r²SCAN+rVV10": -0.39, "optB88-vdW": -0.26, "RPBE": -0.29, "range": "0.13 eV, 42% of their mean size (0.13 eV without RPBE)", "signs": "agree"}, "rates": {"about": "By transition-state theory, at kT/h over the highest in free energy of the top and the two sides, with no tunnelling, diffusion or count of equivalent paths. Where two fragments meet, a constant is per site, and is to be multiplied by both coverages. The adsorbate's atoms vibrate harmonically on a rigid slab, with imaginary modes and those under 50 cm⁻¹ raised to that, which understates the entropy of what is loosely bound.", "°C": [200, 300, 400], "forward": {"rev-vdW-DF2_zero_point_change_to_the_top_eV": -0.04, "rev-vdW-DF2_prefactor_over_the_top_at_300_°C_per_s": "1.6e+12", "log10_rate_constant_per_s": {"rev-vdW-DF2": [6.1, 7.2, 7.9], "r²SCAN+rVV10": [6.2, 7.3, 8.0], "optB88-vdW": [5.2, 6.5, 7.3], "RPBE": [3.6, 5.1, 6.2], "range": [2.6, 2.2, 1.8], "range_without_RPBE": [1.0, 0.8, 0.7]}}, "backward": {"rev-vdW-DF2_zero_point_change_to_the_top_eV": -0.02, "rev-vdW-DF2_prefactor_over_the_top_at_300_°C_per_s": "3.0e+12", "log10_rate_constant_per_s": {"rev-vdW-DF2": [2.9, 4.6, 5.8], "r²SCAN+rVV10": [2.1, 3.9, 5.2], "optB88-vdW": [2.5, 4.3, 5.5], "RPBE": [0.6, 2.7, 4.2], "range": [2.3, 1.9, 1.6], "range_without_RPBE": [0.8, 0.7, 0.6]}}}, "in_rev-vdW-DF2": {"apart": {"SiF2CH3*": "Si to 1 Si", "SiFCH3*": "Si to 2 Si", "F*": "F to 1 Si"}, "along_the_path": {"before": {"eV_against_the_top_on_the_structures_mesh": -0.25, "parting_Si5–F6_Å": 1.64, "bonded": "Si to 1 Ni"}, "top": {"eV_against_the_top_on_the_structures_mesh": 0.0, "parting_Si5–F6_Å": 2.12, "bonded": "Si to 1 Ni and 1 Si; F to 1 Si"}, "after": {"eV_against_the_top_on_the_structures_mesh": -0.48, "parting_Si5–F6_Å": 3.41, "bonded": "Si to 1 Ni and 1 Si; F to 1 Si"}}, "at_the_top": {"bonds_to_the_slab_Å": {"Si5–Ni(s)": [2.25], "Si5–Si(s)": [2.71], "F6–Si(s)": [1.76]}, "own_bonds_Å": {"C1–H2": 1.1, "C1–H3": 1.1, "C1–H4": 1.1, "C1–Si5": 1.87, "Si5–F6": 2.12, "Si5–F7": 1.62}, "bader_charge_e": -0.41, "bader_charges_e": {"C1": -0.72, "H2": 0.04, "H3": 0.03, "H4": 0.04, "Si5": 1.96, "F6": -0.89, "F7": -0.85}, "work_function_eV": {"clean": 4.92, "with_it": 4.77}, "d_band_centre_of_the_bonded_atoms_when_clean_eV": -2.02, "largest_move_of_a_slab_atom_Å": 0.3, "wavenumbers_cm-1": "106i 64 97 109 134 153 174 201 213 300 426 678 747 764 827 1226 1385 1389 2939 3019 3034", "structure_Å": "C1 0.00 0.00 2.72; H2 0.70 -0.34 3.50; H3 0.46 0.81 2.14; H4 -0.91 0.40 3.20; Si5 -0.50 -1.46 1.67; F6 1.55 -1.94 1.46; F7 -0.72 -2.64 2.76; Si(s) -0.70 -3.29 -0.32; Ni(s) -1.94 -1.32 -0.05; Si(s) 2.45 -2.14 -0.04"}}, "run_times": ["a search for a fragment's poses with the learned potential PET-MAD (97 atoms): 688 s on 16 vCPUs (AMD EPYC).", "a search for a step's saddles with the learned potential PET-MAD (97 atoms): 2,380 s on 16 vCPUs (AMD EPYC).", "rev-vdW-DF2 search for a saddle and its ends in our DFT code, with the learned potential PET-MAD choosing the steps, 2 runs (97 atoms): 447 to 782 s each on 16 vCPUs (AMD EPYC).", "rev-vdW-DF2 relaxation of a slab in our DFT code (90 atoms): 40 s on 16 vCPUs (AMD EPYC).", "rev-vdW-DF2 single point on a slab in our DFT code, with a search for lower electronic states, 3 runs (90 to 97 atoms): 27 to 377 s each on 16 vCPUs (AMD EPYC).", "r²SCAN+rVV10 single point on a slab in our DFT code, with a search for lower electronic states, 2 runs (90 to 97 atoms): 126 to 220 s each on 16 vCPUs (AMD EPYC).", "optB88-vdW single point on a slab in our DFT code, with a search for lower electronic states, 2 runs (90 to 97 atoms): 44 to 82 s each on 16 vCPUs (AMD EPYC).", "RPBE single point on a slab in our DFT code, with a search for lower electronic states, 2 runs (90 to 97 atoms): 29 to 69 s each on 16 vCPUs (AMD EPYC).", "searches for saddles and their ends with a learned potential, and not DFT (97 atoms): 25 s on one shared H100.", "rev-vdW-DF2 force constants of an adsorbate by finite differences in our DFT code, 2 runs (97 atoms): 427 to 511 s each on 16 vCPUs (AMD EPYC)."]}